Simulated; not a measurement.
{"step": "SiH3* → SiH2* + H*", "face": "tetragonal MoSi₂(112)", "about": "Part of a network of reactions for the thermal atomic layer deposition of MoSi2 on itself. The slab was cut from the crystal at rev-vdW-DF2's lattice (a = 3.215, c = 7.867 Å), and is 8.3 Å thick, with its lowest 57% of atoms held and Si outermost. In rev-vdW-DF2 it had the lowest surface energy of 19 endings of 9 low-index faces that aren't polar, each in its smallest cell, at chemical potentials midway between those of the film's equilibria with its two neighbouring solids. In rev-vdW-DF2's tests of this slab with Cl, CO and an adatom, a finer k-mesh than the energies' moved an energy of adsorption by up to 0.02 eV (1.8%), a wider cell (where the site was the same) by 0.03 eV (2.3%), and more held layers by 0.09 eV (7.4%), where the percentages are of those energies' mean size. Its outer atoms shift off their symmetric places, in patterns that lie within 0.02 eV a cell of one another. The film is taken to be this form of the crystal, though it may grow in another, or be amorphous.", "method": "Plane-wave PAW DFT in our DFT code. rev-vdW-DF2 made the structures and vibrations, from starts that learned potentials proposed, and r²SCAN+rVV10, optB88-vdW and RPBE are single points on those structures. optB88-vdW is close kin to rev-vdW-DF2, so their agreement shows little, and RPBE has no dispersion, so it binds large fragments too weakly. A star marks what is adsorbed. Each fragment is alone in its cell on a clean face, where a film that grows is crowded and rough. Energies are electronic, with no zero-point energy unless they say so. The slab is Mo24Si60, with its lowest 48 atoms held, in a cell of 1.24 nm² by 25 Å, with a dipole correction. Its k-mesh is 2×2 shifted for structures and 3×3 for energies, which are extrapolated from a Gaussian smearing of 0.2 eV. Each energy had a search for lower electronic states. rev-vdW-DF2's also tested for a magnet, and the other methods have spin only where it found one. Wavenumbers are with the slab held still, so by the reduced mass the stretch of a bond to one of its atoms is too low, by up to about half where that atom is much the lighter. Reactants and products are each at their lowest found, and apart, from runs that aren't among those timed here. Atoms count as bonded within 1.22 times the sum of their covalent radii plus 0.1 Å, and hollows of different stacking aren't told apart.", "search": "The learned potential PET-MAD began 18 scans and 40 guesses with the bonds half made, and refined the lowest, which it also tried at 24 other places. Another learned potential climbed from 32 copies of the lowest tops. DFT tried 2 of the lowest paths, and a lower one may exist. Moves between sites and conformers are taken to be faster than the step. One calculator jumped between all these structures, which is the likely cause of any warning on its trajectory's energy.", "known_errors": ["Against 15 barriers of small molecules on Ru, Rh, Ir and NiAl, derived from measurements (three are those of functionals that match molecular beams, one of them RPBE), the mean absolute error was 0.41 eV (46% of the mean size) in rev-vdW-DF2, 0.50 (55%) in r²SCAN+rVV10, 0.35 (39%) in optB88-vdW and 0.16 (18%) in RPBE. On average rev-vdW-DF2 put the 7 from the gas 0.56 eV (77%) too low, the 5 splittings on the surface 0.29 eV (31%) too low and the 3 recombinations 0.28 eV (22%) too high. In rev-vdW-DF2, 29 differences between them of over 0.2 eV (0.87 on average) were 58% off, and 86% had the right sign. So rev-vdW-DF2 missed our pass mark (0.2 eV and 25%, with differences under 50% off and 85% right in sign). RPBE met it. Trends between faces are barely tested. No measured case had a halogen, a precursor or a large ligand, or was on Mo or a silicide.", "A random 162 steps were searched again on PET-MAD alone, about three times as hard and from another seed. In rev-vdW-DF2 its top was over 0.1 eV lower (about 14% of a typical barrier) in 24, and that much higher in 11. Only 10 of the lower ones were converged saddles that lead to the products, and those were at most 0.5 eV lower.", "As a test of the program alone, VASP made r²SCAN+rVV10 single points on the same structures for 1099 steps of smaller fragments without spin. Its barriers differed from our DFT code's by a mean 0.004 eV (0.6% of their mean size), and by at most 0.03."], "outcome": "The top is a saddle that was converged on DFT's forces, with a negative curvature along its mode. DFT relaxations from its two sides gave the structures before and after it. Those could stop at 0.05 eV/Å, so either may be a shelf and no true minimum.", "top_above_the_reactants_eV": {"rev-vdW-DF2": 0.28, "r²SCAN+rVV10": 0.24, "optB88-vdW": 0.4, "RPBE": 0.49, "range": "0.25 eV, 71% of their mean size (0.16 eV without RPBE)"}, "reaction_energy_eV": {"rev-vdW-DF2": -0.35, "r²SCAN+rVV10": -0.47, "optB88-vdW": -0.28, "RPBE": -0.2, "range": "0.27 eV, 83% of their mean size (0.19 eV without RPBE)", "signs": "agree"}, "rates": {"about": "By transition-state theory, at kT/h over the highest in free energy of the top and the two sides, with no tunnelling, diffusion or count of equivalent paths. Where two fragments meet, a constant is per site, and is to be multiplied by both coverages. The adsorbate's atoms vibrate harmonically on a rigid slab, with imaginary modes and those under 50 cm⁻¹ raised to that, which understates the entropy of what is loosely bound.", "°C": [200, 300, 400], "forward": {"rev-vdW-DF2_zero_point_change_to_the_top_eV": -0.03, "rev-vdW-DF2_prefactor_over_the_top_at_300_°C_per_s": "2.8e+11", "log10_rate_constant_per_s": {"rev-vdW-DF2": [8.9, 9.3, 9.6], "r²SCAN+rVV10": [9.2, 9.6, 9.9], "optB88-vdW": [7.5, 8.2, 8.7], "RPBE": [6.6, 7.4, 8.0], "range": [2.6, 2.2, 1.9], "range_without_RPBE": [1.7, 1.4, 1.2]}}, "backward": {"rev-vdW-DF2_zero_point_change_to_the_top_eV": -0.02, "rev-vdW-DF2_prefactor_over_the_top_at_300_°C_per_s": "2.3e+12", "log10_rate_constant_per_s": {"rev-vdW-DF2": [5.9, 7.0, 7.8], "r²SCAN+rVV10": [5.0, 6.3, 7.2], "optB88-vdW": [5.3, 6.6, 7.4], "RPBE": [5.2, 6.5, 7.4], "range": [0.9, 0.7, 0.6], "range_without_RPBE": [0.9, 0.7, 0.6]}}}, "in_rev-vdW-DF2": {"apart": {"SiH3*": "Si to 1 Si", "H*": "H to 1 Si", "SiH2*": "Si to 1 Mo and 1 Si"}, "along_the_path": {"before": {"eV_against_the_top_on_the_structures_mesh": -0.02, "parting_Si1–H3_Å": 1.76, "bonded": "Si to 1 Mo and 1 Si; H to 1 Si"}, "top": {"eV_against_the_top_on_the_structures_mesh": 0.0, "parting_Si1–H3_Å": 1.99, "bonded": "Si to 1 Mo and 2 Si; H to 1 Si"}, "after": {"eV_against_the_top_on_the_structures_mesh": -0.29, "parting_Si1–H3_Å": 3.07, "bonded": "Si to 1 Mo and 2 Si; H to 1 Si"}}, "at_the_top": {"bonds_to_the_slab_Å": {"Si1–Mo(s)": [2.46], "Si1–Si(s)": [2.5, 2.77], "H3–Si(s)": [1.59]}, "own_bonds_Å": {"Si1–H2": 1.5, "Si1–H4": 1.5}, "bader_charge_e": -0.44, "bader_charges_e": {"Si1": 1.46, "H2": -0.63, "H3": -0.63, "H4": -0.63}, "work_function_eV": {"clean": 4.58, "with_it": 4.46}, "d_band_centre_of_the_bonded_atoms_when_clean_eV": -0.28, "largest_move_of_a_slab_atom_Å": 0.31, "wavenumbers_cm-1": "25 127 319 395 504 524 640 725 919 1640 2084 2101", "structure_Å": "Si1 0.00 0.00 1.24; H2 -1.32 0.45 1.78; H3 -0.63 -1.85 1.61; H4 0.94 -0.06 2.41; Mo(s) 0.70 -0.24 -1.11; Si(s) -0.10 2.17 -0.47; Si(s) -0.61 -2.11 0.04"}}, "doubts": ["Some of these results are doubtful; see the notes after them."], "notes_on_the_results": {"doubts": ["On a rigid slab the saddle has no imaginary mode, so its lowest one is left out of the rates."]}, "run_times": ["a search for a fragment's poses with the learned potential PET-MAD (88 atoms): 119 s on 16 vCPUs (AMD EPYC).", "a search for a step's saddles with the learned potential PET-MAD (88 atoms): 530 s on 16 vCPUs (AMD EPYC).", "rev-vdW-DF2 search for a saddle and its ends in our DFT code, with the learned potential PET-MAD choosing the steps, 2 runs (88 atoms): 88 to 248 s each on 16 vCPUs (AMD EPYC).", "rev-vdW-DF2 relaxation of a slab in our DFT code (84 atoms): 23 s on 16 vCPUs (AMD EPYC).", "rev-vdW-DF2 single point on a slab in our DFT code, with a search for lower electronic states, 3 runs (84 to 88 atoms): 16 to 186 s each on 16 vCPUs (AMD EPYC).", "r²SCAN+rVV10 single point on a slab in our DFT code, with a search for lower electronic states, 2 runs (84 to 88 atoms): 83 to 92 s each on 16 vCPUs (AMD EPYC).", "optB88-vdW single point on a slab in our DFT code, with a search for lower electronic states, 2 runs (84 to 88 atoms): 28 to 29 s each on 16 vCPUs (AMD EPYC).", "RPBE single point on a slab in our DFT code, with a search for lower electronic states, 2 runs (84 to 88 atoms): 24 to 41 s each on 16 vCPUs (AMD EPYC).", "searches for saddles and their ends with a learned potential, and not DFT (88 atoms): 16 s on one shared H100.", "rev-vdW-DF2 force constants of an adsorbate by finite differences in our DFT code (88 atoms): 184 s on 16 vCPUs (AMD EPYC)."]}